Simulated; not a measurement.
{"formula": "BaSrPd4In2", "space_group": "P-6m2", "property": "relaxed structure and formation energy", "method": {"name": "r²SCAN", "program": "dft", "known_error": "On alloys and other crystals with few anions or none in our tests, it missed measured formation enthalpies by 0.05 eV per atom and volumes by 1.5% on average. Its competing phases and elements may have used any of our builds. Put on one zero, their energies agreed within 0.13 meV per atom in nine of ten, but about one magnetic run in fifty ended in another state."}, "notes": ["A learned potential took the relaxation's first steps, and DFT finished it. No distortion of lower symmetry was looked for, except any that an order of spins or orbitals brings, so the crystal may be unstable against one.", "The hull is built from a list of measured and predicted phases of these elements, in the same method. Most of those were relaxed by a learned potential and then loosely by DFT, which in a few left the potential's cell as it was.", "In our tests the cohesive energies of 22 transition metals missed by 0.4 eV per atom on average, and a compound carries its elements' errors in proportion.", "The states at the Fermi level are averaged over about 0.1 eV.", "A label such as Pd1 counts that element's sites, in the structure's order.", "Our list of phases has no other structure of this formula, so none was compared."], "values": {"formation_energy_eV_per_atom": -0.688, "energy_above_hull_meV_per_atom": 16, "cohesive_energy_eV_per_atom": 3.82, "band_gap_eV": 0.0, "states_at_fermi_level_per_eV_per_atom": 0.49, "unenhanced_sommerfeld_coefficient_mJ_per_K2_per_mol_of_atoms": 1.14, "density_g_per_cm3": 7.33, "volume_Å3_per_atom": 24.91, "magnetic_order": "none", "dimensions_of_bonding": 3, "is_polar": false, "nearest_neighbours_Å": {"Pd–In": 2.72, "Sr–Pd": 3.06, "Ba–Pd": 3.25}, "neighbours": {"Ba": "8 Pd (2 at 3.25 and 6 at 3.52 Å) and 6 In at 3.86 Å", "Sr": "8 Pd (2 at 3.06 and 6 at 3.40 Å) and 6 In at 3.71 Å", "Pd1": "3 In at 2.72 Å, 3 Pd at 2.85 Å, 1 Ba at 3.25 Å and 3 Sr at 3.40 Å", "Pd2": "3 In at 2.73 Å, 3 Pd at 2.85 Å, 1 Sr at 3.06 Å and 3 Ba at 3.52 Å", "In": "6 Pd (3 at 2.72 and 3 at 2.73 Å), 3 Sr at 3.71 Å and 3 Ba at 3.86 Å [distorted icosahedron]"}, "lowest_mixture_of_other_formulas": [{"formula": "BaPd2In", "space_group": "Pmmn", "share_of_atoms": 0.5, "formation_energy_eV_per_atom": -0.701, "structure_is_from": "OQMD"}, {"formula": "SrPd3In2", "space_group": "P6mm", "share_of_atoms": 0.3, "formation_energy_eV_per_atom": -0.719, "structure_is_from": "our own calculations"}, {"formula": "Sr2Pd2In", "space_group": "C2/c", "share_of_atoms": 0.125, "formation_energy_eV_per_atom": -0.71, "structure_is_from": "the Materials Project"}, {"formula": "SrPd2", "space_group": "Fd-3m", "share_of_atoms": 0.075, "formation_energy_eV_per_atom": -0.661, "structure_is_from": "the Materials Project"}], "energy_above_that_mixture_meV_per_atom": 16}, "structure": {"cell": {"a": 4.644, "c": 10.673}, "sites": [["Ba", "1a", 0, 0, 0], ["Sr", "1d", "1/3", "2/3", 0.5], ["Pd", "2g", 0, 0, 0.3048], ["Pd", "2h", "1/3", "2/3", 0.2135], ["In", "2i", "2/3", "1/3", 0.2597]], "relaxed_in": "r²SCAN", "before_relaxation": {"source": "a calculated one from the Open Quantum Materials Database", "space_group": "P-6m2", "cell": {"a": 4.679, "c": 10.14}, "sites": [["Ba", "1a", 0, 0, 0], ["Sr", "1d", "1/3", "2/3", 0.5], ["Pd", "2g", 0, 0, 0.3219], ["Pd", "2h", "1/3", "2/3", 0.2038], ["In", "2i", "2/3", "1/3", 0.2624]]}}, "notes_on_the_results": {"notes": ["The formation energy is relative to bcc Ba, fcc Sr (ferromagnetic in r²SCAN, unlike the real metal; the moments lower that metal by about 8 meV per Sr atom), fcc Pd (ferromagnetic in r²SCAN, unlike the real metal; the moments lower that metal by about 10 meV per Pd atom) and tetragonal In.", "No lower state came from starting with parallel spins."]}, "run_times": {"relaxation_and_ground_state": ["The learned potential PET-MAD, first guess at the structure, which DFT may not use (8 atoms): 12 s on 4 vCPUs (AMD EPYC).", "r²SCAN single point, 5 runs (8 atoms): from 13 s (75 k-points, spin-polarised) to 26 s (605 k-points) on 4 vCPUs (AMD EPYC), summing to 94 s.", "r²SCAN relaxation (8 atoms, 256 k-points, 5 steps): 27 s on 4 vCPUs (AMD EPYC).", "r²SCAN single point with band energies (8 atoms, 324 k-points, bands at 104 k-points): 38 s on 4 vCPUs (AMD EPYC).", "Together these used 11 vCPU-minutes."]}}